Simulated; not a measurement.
{"formula": "Ba2Ag2Zn15", "space_group": "R-3m", "property": "plasma frequency and Fermi velocity", "method": {"name": "r²SCAN", "program": "The DFT code and BoltzTraP2 26.3.1", "known_error": "In our tests on 28 metals, its plasma frequencies missed the measured ones by 13% in the median and were mostly too high, most of all in the magnets Fe and FeSn, at 1.7 and 2.6 times the measured."}, "notes": ["BoltzTraP2 interpolated the bands from 3984 irreducible k-points. The sums over the Fermi surface are at 300 K, without spin–orbit coupling. The plasma frequency is Drude's, unscreened. All electrons are taken to have one mean free path λ, which isn't calculated. Correlations that make electrons heavier are left out."], "structure": {"cell": {"a": 9.333, "c": 13.443}, "sites": [["Ba", "6c", 0, 0, 0.3448], ["Ag", "6c", 0, 0, 0.1051], ["Zn", "9d", 0.5, 0, 0.5], ["Zn", "18f", 0.2837, 0, 0], ["Zn", "18h", 0.165, 0.835, 0.1747]], "relaxed_in": "r²SCAN", "starting_structure": "a calculated one from the Alexandria database"}, "values": {"plasma_frequency_eV": 4.23, "rms_fermi_velocity_1e5_m_per_s": 5.55, "resistivity_times_mean_free_path_1e-16_ohm_m2": 16.8, "lowest_plasma_frequency_eV": 3.77, "highest_plasma_frequency_eV": 5.02, "resistivity_times_mean_free_path_along_best_axis_1e-16_ohm_m2": 12.8, "resistivity_times_mean_free_path_along_worst_axis_1e-16_ohm_m2": 20.0}, "ground_state": {"method": "r²SCAN", "program": "dft", "energy_above_hull_meV_per_atom": 72, "magnetic_order": "none"}, "notes_on_the_results": {"notes": ["The plasma frequency is 3.77 eV in the ab plane and 5.02 along c, with a root mean square of 4.23. On their own k-mesh, these sums have 0.40 states per eV and atom at the Fermi level.", "The resistivity times λ is 20.0 × 10⁻¹⁶ Ω m² in the ab plane and 12.8 along c, with a harmonic mean of 16.8."]}, "run_times": {"this_property": ["r²SCAN single point with band energies, 13 runs (19 atoms, 175 k-points): from 15 s (bands at 35 k-points) to 5.1 min (bands at 1,328 k-points) on 16 vCPUs (Intel Xeon), summing to 26 min.", "BoltzTraP2, band interpolation and Boltzmann transport, 5 runs (19 atoms): from 3 s (8 bands, 81 irreducible k-points) to 12 s (9 bands, 1,353 irreducible k-points) on 4 vCPUs (AMD EPYC), summing to 27 s.", "BoltzTraP2, band interpolation and Boltzmann transport (19 atoms, 9 bands, 3,984 irreducible k-points): 61 s on 32 vCPUs (AMD EPYC).", "Together these used 7.6 vCPU-hours."]}}